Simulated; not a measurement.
{"subject": "Segregation of As in place of Si to the coincidence interface of C54 TiSi2(001) with Ti-terminated TiN(111)", "series": ["Guests in place of Si at the coincidence interface of C54 TiSi2(001) with Ti-terminated TiN(111), in which the guest changes", "As in place of Si at the interfaces of TiSi2 (C54), in which the other material or the faces that meet changes"], "method": "Plane-wave PAW r²SCAN, at a cutoff of 510 eV, with no spin–orbit coupling, zero-point energy or entropy. The periodic cell has 259 sites and one guest for every 1.38 nm² of the interface, 12.6 Å from its images. Its size is fixed, and its second interface, whose atoms are held, is 13.0 Å away across the TiSi2. The learned potential PET-MAD proposed forms at the interface from 113 starts. r²SCAN relaxed 9 of those forms, mostly the likeliest to be lowest. The perfect crystal, in a cell of 96 sites, was searched likewise. Throughout, the perfect crystal included, the guest replaces one Si atom. It may prefer another sort of site, which isn't compared here. A guest beside a vacancy wasn't tried, and a large one may lie lower there. Nor was it tried on the sites of the TiN or inside that, where it may lie lower. Relaxations ran to 0.015 eV/Å, looser than the program's default, on 4 k-points with a Gaussian smearing of 0.25 eV. Each energy is a single point on 19 k-points, at a smearing of 0.15 eV, with a search for lower electronic states, extrapolated to no smearing. In those the program solves a few k-points and interpolates to the rest, which isn't its default, and the search's trials take a coarser mesh. The other cells' meshes are about as dense. The other methods are such single points on r²SCAN's lowest structures, scaled to their own volume of TiSi2: PBEsol (480 eV, lengths × 0.996) and RPBE (480 eV, lengths × 1.0114). Neighbours are an element's atoms up to 1.25 times as far as its nearest. A Bader charge is left out where the program warned that the basins are ill-defined. A segregation energy is a form's energy less that of the guest's lowest form in the perfect crystal, so a negative one means that the interface binds it. Whether the guest would dissolve or precipitate isn't tested.", "known_errors": "In our tests on 6 cases at interfaces, twice the area moved the lowest segregation energy by 0.04 eV on average (8% of the mean size, and at most 0.11 eV), and the change in the work of separation by 0.07 eV on average (8% of the mean size, and at most 0.18 eV). Harder searches on other potentials found a form over 0.05 eV lower, in the bulk or at the interface, in none of 20 random cases, and on the faces in 4 of 20. None of those tests had a compound wire or SiO2. ", "lab_check": "Too few measurements could be compared to pass or fail our segregation energies at interfaces. Against the only one, a loosely measured enthalpy at Al's interface with Al₂O₃, r²SCAN bound the guest too weakly, by 57% of the measured size.", "clean_interface": {"method": "r²SCAN", "surface_cells_of_wire_and_partner": [7, 19], "angle_between_their_shortest_lattice_vectors_deg": 4.2, "wire_strain_percent": 0, "partner_principal_strains_percent": [-3.1, -3.6], "wire_thickness_A": 13.0, "partner_thickness_A": 9.7, "wire_atoms_in_a_full_layer": 21, "wire_atoms_added_at_the_interface": 0, "wires_outer_layers": [{"atoms": 21, "spacing_from_the_partners_first_layer_A": 2.31}], "pairs_across_the_interface": {"Si-N": {"shortest_A": 3.43}, "Si-Ti": {"shortest_A": 2.47, "within_3.25_A": {"pairs_per_nm2": 26.2, "mean_A": 2.76}}, "Ti-N": {"shortest_A": 3.65}, "Ti-Ti": {"shortest_A": 2.58, "within_3.84_A": {"pairs_per_nm2": 21.8, "mean_A": 3.21}}}, "work_of_separation_J_m2": 3.96, "work_of_parting_one_layer_within_the_wire_J_m2": 2.94, "doubts": ["Some of these results are doubtful; see the notes after them."], "found_by": "learned potentials' searches over translations and the number of the wire's formula units, with the lowest forms relaxed in r²SCAN. The orientation and termination were chosen, and the interface was kept sharp.", "notes_on_the_results": {"doubts": ["It has an electronic state 0.27 eV a cell below the one in which it was relaxed."]}}, "doubts": ["Some of these results are doubtful; see the notes after them."], "in_the_perfect_crystal": [{"form": "in place of Si", "r²SCAN": {"site_without_the_guest": {"neighbours": "5 Si at a mean 2.66 Å and 5 Ti at a mean 2.67 Å", "Voronoi_volume_A3": 13.9}, "guest_to_neighbours_A": {"Ti": [2.54, 2.54, 2.72, 2.72, 2.78], "Si": [2.6, 2.6, 2.72, 2.88, 2.88, 3.21, 3.21, 3.22, 3.22]}, "guest_Voronoi_volume_A3": 14.4, "largest_move_of_the_host_A": 0.09, "guest_Bader_charge_e": -0.95}}], "at_the_interface": [{"form": "in place of Si, 1.4 Å from the plane", "such_places_per_nm2": 0.73, "r²SCAN": {"site_without_the_guest": {"neighbours": "5 Si at a mean 2.76 Å and 5 Ti at a mean 2.60 Å", "Voronoi_volume_A3": 14.2}, "guest_to_neighbours_A": {"Ti": [2.45, 2.46, 2.62, 2.63, 2.7], "Si": [2.48, 2.87, 2.89, 3.06, 3.09]}, "guest_Voronoi_volume_A3": 14.8, "largest_move_of_the_host_A": 0.21, "guest_Bader_charge_e": -1.19, "segregation_energy_eV": -0.41}}, {"form": "in place of Si, 1.4 Å from the plane", "such_places_per_nm2": 0.73, "r²SCAN": {"site_without_the_guest": {"neighbours": "4 Si at a mean 2.64 Å and 5 Ti at a mean 2.62 Å", "Voronoi_volume_A3": 14.0}, "guest_to_neighbours_A": {"Ti": [2.45, 2.47, 2.65, 2.66, 2.74], "Si": [2.49, 2.81, 2.83, 3.01]}, "guest_Voronoi_volume_A3": 14.7, "largest_move_of_the_host_A": 0.19, "segregation_energy_eV": -0.32}}, {"form": "in place of Si, 1.1 Å from the plane", "such_places_per_nm2": 0.73, "r²SCAN": {"site_without_the_guest": {"neighbours": "4 Si at a mean 2.83 Å, 7 Ti at a mean 2.70 Å and 2 N at a mean 3.85 Å", "Voronoi_volume_A3": 14.7}, "guest_to_neighbours_A": {"Ti": [2.58, 2.6, 2.62, 2.65, 2.72, 2.72, 2.87], "Si": [2.75, 2.89, 2.97, 3.11, 3.33, 3.35], "N": [3.41]}, "guest_Voronoi_volume_A3": 15.1, "largest_move_of_the_host_A": 0.14, "guest_Bader_charge_e": -1.28, "segregation_energy_eV": -0.3}}, {"form": "in place of Si, 1.0 Å from the plane", "such_places_per_nm2": 0.73, "r²SCAN": {"site_without_the_guest": {"neighbours": "7 Ti at a mean 2.76 Å, 4 Si at a mean 2.75 Å and 3 N at a mean 3.79 Å", "Voronoi_volume_A3": 15.0}, "guest_to_neighbours_A": {"Ti": [2.57, 2.62, 2.66, 2.72, 2.79, 2.81, 2.99], "Si": [2.74, 2.8, 3.0, 3.13, 3.32], "N": [3.5, 3.75, 3.83]}, "guest_Voronoi_volume_A3": 15.8, "largest_move_of_the_host_A": 0.22, "guest_Bader_charge_e": -1.3, "segregation_energy_eV": -0.21}}, {"form": "in place of Si, 1.2 Å from the plane", "such_places_per_nm2": 0.73, "r²SCAN": {"site_without_the_guest": {"neighbours": "6 Ti at a mean 2.75 Å and 5 Si at a mean 2.78 Å", "Voronoi_volume_A3": 14.9}, "guest_to_neighbours_A": {"Ti": [2.46, 2.56, 2.63, 2.89, 2.91, 2.92], "Si": [2.74, 2.77, 2.78, 3.15, 3.26, 3.34]}, "guest_Voronoi_volume_A3": 15.8, "largest_move_of_the_host_A": 0.25, "guest_Bader_charge_e": -1.13, "segregation_energy_eV": -0.19}}, {"form": "in place of Si, 1.0 Å from the plane (the roomiest site)", "such_places_per_nm2": 0.73, "r²SCAN": {"site_without_the_guest": {"neighbours": "7 Ti at a mean 2.76 Å, 4 Si at a mean 2.81 Å and 3 N at a mean 3.95 Å", "Voronoi_volume_A3": 15.2}, "guest_to_neighbours_A": {"Ti": [2.5, 2.58, 2.69, 2.76, 2.81, 2.91, 2.93], "Si": [2.69, 2.88, 3.0, 3.07, 3.31, 3.31], "N": [3.42, 4.13, 4.2]}, "guest_Voronoi_volume_A3": 15.6, "largest_move_of_the_host_A": 0.12, "guest_Bader_charge_e": -1.19, "segregation_energy_eV": -0.18}}, {"form": "in place of Si, 3.4 Å from the plane (the tightest site)", "such_places_per_nm2": 0.73, "r²SCAN": {"site_without_the_guest": {"neighbours": "5 Si at a mean 2.61 Å and 5 Ti at a mean 2.67 Å", "Voronoi_volume_A3": 13.6}, "guest_to_neighbours_A": {"Ti": [2.51, 2.53, 2.74, 2.74, 2.77], "Si": [2.55, 2.62, 2.72, 2.84, 2.85]}, "guest_Voronoi_volume_A3": 14.4, "largest_move_of_the_host_A": 0.24, "guest_Bader_charge_e": -1.0, "segregation_energy_eV": 0.03}}], "lowest_form": {"segregation_energy_eV": {"r²SCAN": -0.41, "PBEsol": -0.38, "RPBE": -0.38}, "agreement": "The methods agree on the sign. In r²SCAN, PBEsol and RPBE the interface binds the guest. They span 0.03 eV, or 7% of the largest."}, "cohesion": {"method": "The cell is parted between its two materials by 13 Å of vacuum, with a dipole correction, and relaxed. The change in the work of separation is the guest's energy on the faces less that in its lowest form at the interface (Rice and Wang's measure), so a positive one strengthens it and a negative one embrittles it. This is ideal brittle parting, with no plasticity, and it matters only as far as the guest gathers there. r²SCAN relaxed 7 of the potential's forms on the faces. The two materials stay joined at the cell's second interface.", "lab_check": "This sort missed its lab check, of the sign of a guest's effect on adhesion. With the guest in the lowest form that counted on either face, r²SCAN (in some cases r²SCAN+rVV10) had the right sign in 12 of 13 cases where it lowers a measured adhesion, and in 6 of 11 where it raises one (3 of 11 before we found values on oxides' faces unsound, and stopped counting them). With the guest kept on the wire's face those were 9 of 13 and 9 of 11. Most of the measurements are loose, and a bare face can be far more reactive than a real one.", "doubts": ["Some of these results are doubtful; see the notes after them."], "with_the_guest_on_the_face_of_the_wire": {"form": "in place of Si, 0.7 Å beyond the outermost plane of the face of TiSi2", "r²SCAN": {"site_without_the_guest": {"neighbours": "3 Si at a mean 2.57 Å and 4 Ti at a mean 2.71 Å"}, "guest_off_that_site_A": 1.27, "guest_to_neighbours_A": {"Si": [2.34], "Ti": [2.58, 2.59, 2.75]}, "largest_move_of_the_host_A": 0.36, "guest_Bader_charge_e": -1.05, "change_in_work_function_eV": 0.2, "segregation_energy_eV": -0.85}, "change_in_work_of_separation_eV_per_guest": {"r²SCAN": -0.44, "PBEsol": -0.07, "RPBE": -0.46}, "at_this_coverage": {"r²SCAN": {"J_m2": -0.05, "percent_of_the_clean_work": -1.3}}, "agreement": "The methods agree on the sign. In r²SCAN, PBEsol and RPBE it lowers the work of this parting, which isn't the easiest. They span 0.39 eV, or 85% of the largest."}, "with_the_guest_on_the_face_of_the_other_material": {"form": "1.9 Å beyond the outermost plane of the face of TiN, with one Si site left empty on the other face", "r²SCAN": {"site_without_the_guest": {"neighbours": "3 Si at a mean 2.63 Å and 4 Ti at a mean 2.69 Å"}, "guest_to_neighbours_A": {"Ti": [2.48, 2.48, 2.73], "N": [3.39, 3.59, 3.6]}, "largest_move_of_the_host_A": 0.34, "guest_Bader_charge_e": -1.22, "change_in_work_function_eV": 0.16, "segregation_energy_eV": -1.6}, "change_in_work_of_separation_eV_per_guest": {"r²SCAN": -1.19, "PBEsol": -0.76, "RPBE": -1.26}, "at_this_coverage": {"r²SCAN": {"J_m2": -0.14, "percent_of_the_clean_work": -3.5}}, "agreement": "The methods agree on the sign. In r²SCAN, PBEsol and RPBE it lowers the work of separation of the interface. They span 0.50 eV, or 40% of the largest."}, "notes_on_the_results": {"doubts": ["In r²SCAN, PBEsol and RPBE, on the faces, the cell without the guest is magnetic, and the guest can change its moments.", "The clean TiSi2 parts more easily within itself, so this isn't where the joint would break, and its own atoms may also gain by staying on the other face."]}}, "structure": {"about": "The lowest form at the interface, relaxed in r²SCAN, in Å, from the guest outwards. The interface is normal to z.", "cell": [[11.873, 4.132, 0.0], [2.315, 12.397, 0.0], [-0.488, -0.307, 22.745]], "atoms": "As 0.00 0.00 0.00; Ti 1.27 -0.65 -1.99; Ti -0.29 0.04 2.44; Si -1.17 0.80 -2.04; Ti -0.04 -2.62 0.13; Ti 2.24 1.37 0.10; Ti -2.30 1.41 0.12; Si -2.54 -1.28 0.37; Si 2.44 -1.51 0.35; Si 0.00 3.04 0.40; Si -1.22 -2.03 -1.98; Si 1.20 2.15 -2.03; Ti 2.69 -0.16 2.52; Ti 1.05 -2.57 2.57; Ti 1.38 2.48 2.53; N 1.13 -0.88 3.68; Ti -1.88 -2.40 2.52; Ti -1.53 2.66 2.57; Ti -3.52 -0.63 -1.90; N -0.12 1.70 3.69; Ti -3.14 0.24 2.58; Si 1.32 -3.38 -1.88; Ti -1.13 3.51 -1.92; N -1.74 -0.70 3.72; Si 3.62 0.79 -1.93; Ti -1.12 -0.63 -4.09; Si 1.28 0.77 -4.10; Si 4.50 0.23 0.38; Si 3.62 -2.01 -1.93; Si -3.52 2.12 -2.02; Si -2.31 -4.00 0.37; Si -4.68 0.04 0.36; Si 2.43 4.01 0.22; Si -2.37 4.04 0.35; Si 1.23 -2.05 -4.09; Si -1.16 2.16 -4.13; N 2.74 1.50 3.72; Si 2.69 -4.06 0.32; N -0.48 -3.28 3.75; Ti 1.24 0.76 4.92; N -3.03 1.92 3.71; Si -3.46 -3.38 -1.88; Ti -0.37 -1.62 4.94; Ti -1.07 -4.76 -1.83; Ti -1.63 0.98 4.93; Ti 4.25 2.14 2.49; Si -1.05 -3.39 -4.03; Ti 3.85 -2.80 2.54; Si -3.47 0.74 -4.09; Si 1.30 4.90 -1.91; Ti 3.62 3.51 -1.99; Si -4.66 2.85 -0.05; Ti 3.64 -0.63 -4.08; Si 0.39 -5.49 0.35; Ti 1.24 3.54 -4.11; N 4.03 -1.12 3.71; Ti -0.69 -4.92 2.56; Ti -4.80 -2.86 0.18; Ti 4.96 -2.69 0.10; N 2.39 -3.53 3.74; Ti 0.08 5.01 2.68; Si 4.85 2.97 0.20; Ti 0.13 5.73 0.19; Si -3.54 -2.04 -4.04; N 1.50 4.11 3.73; Ti -4.38 2.87 2.42; Ti -4.73 -2.10 2.66; Si 3.60 2.12 -4.09; Ti 2.51 -1.85 4.95; N -1.43 4.32 3.75; N -3.36 -3.08 3.76; N -4.64 -0.45 3.77; Ti -0.02 3.37 4.96; Ti -3.25 -1.40 4.98; N -0.25 0.04 6.22; Ti 2.96 4.91 2.50; Si 0.11 -1.30 -6.19; Ti 1.30 -4.76 -4.05; Ti 0.07 1.46 -6.22; Ti -3.48 -4.75 2.54; Ti 4.13 0.55 4.94; Ti -3.51 3.52 -4.13; Si 3.71 -3.34 -4.12; Si -1.10 4.92 -4.09; Ti 2.85 3.16 4.95; Si 5.93 2.11 -1.91; Ti 0.89 -4.24 4.96; Si -2.33 0.07 -6.20; Si 2.42 0.04 -6.20; Ti -1.99 -4.02 4.97; N 2.62 -0.18 6.22; Ti -2.92 3.59 4.93; N 1.01 -2.56 6.23; Ti -4.54 1.20 4.94; N 1.36 2.43 6.22; N 5.63 1.26 3.73; N 4.34 3.86 3.69; N -1.53 2.64 6.21; N -1.86 -2.35 6.24; N -3.14 0.25 6.23; Ti -2.30 -2.71 -6.16; N -2.12 -5.69 3.78; Ti -3.47 -4.76 -4.05; Si -4.61 -5.53 0.34; Ti 2.45 -2.69 -6.24; Si -2.27 2.86 -6.26; Si 2.47 2.83 -6.20; Si -3.51 -6.17 -1.89; Si 3.65 4.91 -4.09; Si 0.04 -4.12 -6.17; Si -1.13 -6.13 -4.04; Si 3.59 6.23 -1.93; Ti 4.89 5.61 0.13; Si 0.00 4.20 -6.26; Ti 3.76 -4.47 4.92; Ti 1.12 -0.90 7.52; Ti -0.14 1.70 7.48; Ti -1.75 -0.69 7.52; Ti 1.60 5.76 4.98; Ti -5.89 -4.76 -1.83; Ti 5.83 4.56 2.53; N 3.88 -2.80 6.21; Si -4.64 -1.33 -6.18; N 4.23 2.21 6.23; Si -5.81 -3.39 -4.04; Ti -4.68 1.45 -6.19; Ti -4.87 -3.80 4.97; Ti 4.83 1.41 -6.20; N -0.61 -4.95 6.25; N 0.09 5.04 6.24; Si 6.04 4.90 -1.98; Si 4.88 -1.32 -6.25; Ti 6.00 3.48 -4.07; N 3.05 6.52 3.75; N -4.75 -2.13 6.24; Ti 2.74 1.48 7.51; Ti 5.73 2.94 4.97; N -4.42 2.86 6.21; Ti -6.28 -4.56 2.55; Ti -0.49 -3.28 7.54; Ti -3.04 1.91 7.47; N -4.96 -5.48 3.77; Si 0.02 0.04 -8.31; N 2.97 4.82 6.24; Ti 3.99 -1.12 7.48; Si -2.24 -5.44 -6.22; N -3.48 -4.74 6.24; Ti 2.38 -3.52 7.50; Ti 4.46 5.54 4.94; Ti 1.46 4.10 7.51; Si -2.31 -1.30 -8.27; Ti 2.42 5.57 -6.21; Ti 0.10 -2.72 -8.27; Ti -1.41 4.32 7.48; Ti 2.44 1.44 -8.31; Ti -3.37 -3.08 7.53; Si -4.71 -4.11 -6.21; Si 2.47 -1.28 -8.36; Ti -2.30 1.44 -8.39; Si 0.13 2.84 -8.39; Si 4.79 4.18 -6.19; Ti -4.66 -0.47 7.54; Ti 4.54 7.19 2.54; Si 4.80 -4.07 -6.26; N 1.25 0.78 8.76; Ti -3.61 -6.42 4.98; N -1.64 0.96 8.69; N -0.38 -1.62 8.78; Ti -5.10 -7.10 2.51; N 2.53 -1.87 8.71; N -0.03 3.38 8.72; N 5.97 6.26 3.68; Si -5.88 -6.14 -4.07; N -3.25 -1.41 8.75; Ti 5.61 1.28 7.49; Si -4.67 0.04 -8.28; Si -2.35 -4.05 -8.30; Ti 4.35 3.89 7.54; Si 5.95 6.24 -4.10; Si 2.43 4.16 -8.35; Si 4.76 0.05 -8.39; Si 2.43 -4.08 -8.40; N 4.08 0.54 8.73; Ti -2.10 -5.68 7.53; Si -2.36 4.18 -8.41; Si -5.76 -7.53 -1.99; N 2.85 3.14 8.73; N 5.84 4.60 6.24; N 0.89 -4.22 8.72; N -2.92 3.59 8.69; N -1.99 -4.01 8.77; N -4.54 1.21 8.74; Ti 5.97 7.66 -2.02; Ti -0.24 0.09 9.93; Si -4.63 2.79 -8.34; Ti -4.68 -2.70 -8.37; Si 0.14 -5.45 -8.37; N -6.38 -4.53 6.21; Si 4.88 2.82 -8.29; Ti 4.82 -2.69 -8.47; Ti 0.08 5.57 -8.46; Ti -6.49 -6.20 4.93; Ti -1.54 2.62 9.78; Ti 1.05 -2.55 9.92; Ti 2.63 -0.27 9.96; Ti -4.66 -6.82 -6.24; Ti 1.34 2.50 9.96; Ti -3.15 0.28 9.88; Ti 3.08 6.49 7.51; Ti -1.90 -2.35 10.03; N 3.75 -4.48 8.71; Ti 1.17 -0.68 -10.42; Si -1.15 -2.05 -10.24; Ti -4.98 -5.47 7.48; Si 4.83 6.99 -6.20; N 4.58 7.21 6.23; N 1.56 5.77 8.75; N -4.85 -3.81 8.70; Si -1.15 0.79 -10.65; Si 1.20 1.97 -10.50; N -5.12 -7.15 6.21; N 5.71 2.94 8.77; N -6.61 -7.87 3.69; Ti -3.49 -0.62 -10.41; Ti 4.21 2.16 9.94; Si -4.62 -5.42 -8.40; Ti 3.96 -2.83 9.89; Ti 4.79 5.59 -8.29; Ti -0.58 -4.96 9.92; Ti -0.01 5.07 9.90; Ti -1.07 3.63 -10.48; Si 3.65 0.94 -10.51; Ti -4.76 -2.16 9.90; Si 1.09 -3.43 -10.60; Ti -4.40 2.92 9.94; N 4.46 5.52 8.78; Si 3.37 -1.93 -10.64; Si -3.44 2.02 -10.63; N -3.64 -6.41 8.69; Ti 2.90 4.80 9.93; Ti 5.96 6.26 7.52; Ti -1.20 -4.78 -10.40; Ti -3.51 -4.79 9.95; Ti 3.79 3.58 -10.40; Si -3.46 -3.25 -10.63; Si 1.55 4.74 -10.66; Si 6.07 2.02 -10.65; N -6.48 -6.19 8.68; Ti -6.37 -4.51 9.77; Ti 5.89 4.61 10.04; Ti -6.61 -7.87 7.48; Si -3.50 -6.07 -10.63; Si 6.07 4.96 -10.25; Si 3.74 6.38 -10.62; Ti -5.91 -4.88 -10.48; Ti 4.54 7.20 9.88; Ti -5.12 -7.14 9.92; Ti 6.10 7.63 -10.43; Si -5.81 -7.56 -10.66"}, "notes_on_the_results": {"doubts": ["In r²SCAN, at the interface, the final single point has forces of up to 0.41 eV/Å, so the form may lie somewhat lower.", "In r²SCAN, PBEsol and RPBE, at the interface, the cell without the guest is magnetic, which may be an artefact."]}, "run_times": ["relaxations with the learned potential PET-MAD, which propose the guest's sites, 3 runs (96 to 259 atoms): 63 to 1,275 s each on 16 vCPUs (AMD EPYC).", "r²SCAN relaxation, 2 runs (96 atoms): 71 to 88 s each on 8 vCPUs (AMD EPYC).", "r²SCAN single point, with a search for lower electronic states, in the DFT code, 2 runs (96 atoms): 318 to 757 s each on 8 vCPUs (AMD EPYC, Intel Xeon).", "PBEsol stresses of the perfect crystal, for its lattice, in the DFT code (6 atoms): 76 s on 16 vCPUs (AMD EPYC).", "PBEsol single point, with a search for lower electronic states, in the DFT code, 2 runs (96 atoms): 182 to 379 s each on 8 vCPUs (AMD EPYC, AMD EPYC 9755).", "RPBE stresses of the perfect crystal, for its lattice, in the DFT code (6 atoms): 59 s on 16 vCPUs (AMD EPYC).", "RPBE single point, with a search for lower electronic states, in the DFT code, 2 runs (96 atoms): 148 to 336 s each on 8 vCPUs (AMD EPYC, AMD EPYC 9755).", "r²SCAN relaxation, 2 runs (259 atoms): 18 to 73 s each on one H200.", "r²SCAN relaxation, 10 runs (259 atoms): 304 to 2,012 s each on 16 vCPUs (AMD EPYC, AMD EPYC 9755, AMD EPYC 9R45, Intel Xeon, Intel Xeon 6975P-C, Intel Xeon Platinum 8259CL, Intel Xeon Platinum 8488C).", "r²SCAN single point, with a search for lower electronic states, in the DFT code, 2 runs (259 atoms): 107 to 141 s each on one H200.", "r²SCAN single point, with a search for lower electronic states, in the DFT code, 7 runs (259 atoms): 1,834 to 8,168 s each on 32 vCPUs (AMD EPYC, AMD EPYC 9755, Intel Xeon).", "PBEsol single point, with a search for lower electronic states, in the DFT code, 3 runs (259 atoms): 104 to 200 s each on one H100.", "PBEsol single point, with a search for lower electronic states, in the DFT code, 2 runs (259 atoms): 117 to 216 s each on one H200.", "RPBE single point, with a search for lower electronic states, in the DFT code, 3 runs (259 atoms): 58 to 103 s each on one H100.", "RPBE single point, with a search for lower electronic states, in the DFT code, 2 runs (259 atoms): 80 to 159 s each on one H200.", "r²SCAN relaxation, 10 runs (259 atoms): 79 to 214 s each on one H100.", "r²SCAN single point, with a search for lower electronic states, in the DFT code, 2 runs (259 atoms): 99 to 131 s each on one H100."]}